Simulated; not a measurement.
{"fragment": "Al(N(CH3)2)2(iPr-amd)", "formula": "AlC12H29N4", "abbreviations": {"iPr-amd": "N,N'-diisopropylacetamidinate, C8H17N2"}, "face": "η₂-CuAl(001)", "about": "Part of a network of reactions for the thermal atomic layer deposition of CuAl on itself. The slab was cut from the crystal at rev-vdW-DF2's lattice (a = 12.064, b = 4.085, c = 6.914 Å), and is 11.3 Å thick, with its lowest 70% of atoms held and Al and Cu outermost. That cell is monoclinic, with β = 124.9°. In rev-vdW-DF2 it had the lowest surface energy of 43 endings of 6 low-index faces that aren't polar, each in its smallest cell, at chemical potentials midway between those of the film's equilibria with its two neighbouring solids. In rev-vdW-DF2's tests of this slab with Cl, CO and an adatom, a finer k-mesh than the energies' moved an energy of adsorption by up to 0.02 eV (1.6%), a wider cell (where the site was the same) by 0.01 eV (1.1%), and more held layers by 0.05 eV (3.6%), where the percentages are of those energies' mean size. The film is taken to be this form of the crystal, though it may grow in another, or be amorphous.", "method": "Plane-wave PAW DFT. rev-vdW-DF2 made the structures and vibrations, from starts that learned potentials proposed, and r²SCAN+rVV10, optB88-vdW and RPBE are single points on those structures. optB88-vdW is close kin to rev-vdW-DF2, so their agreement shows little, and RPBE has no dispersion, so it binds large fragments too weakly. A star marks what is adsorbed. Each fragment is alone in its cell on a clean face, where a film that grows is crowded and rough. Energies are electronic, with no zero-point energy unless they say so. The slab is Al72Cu66, with its lowest 96 atoms held, in a cell of 1.48 nm² by 32.5 Å, with a dipole correction. Its k-mesh is 2×2 shifted for structures and 3×3 shifted for energies, which are extrapolated from a Gaussian smearing of 0.2 eV. Each energy had a search for lower electronic states. rev-vdW-DF2's also tested for a magnet, and the other methods have spin only where it found one. Free molecules and solids were relaxed in rev-vdW-DF2 too, in cells and meshes of their own, and each method has one cutoff for them and the slab. Atoms count as bonded within 1.22 times the sum of their covalent radii plus 0.1 Å, and hollows of different stacking aren't told apart. Wavenumbers are with the slab held still, so by the reduced mass the stretch of a bond to one of its atoms is too low, by up to about half where that atom is much the lighter.", "search": "The learned potential PET-MAD relaxed 112 starts, which were made by docking it at random sites. It then tried 96 changes to the lowest. Another learned potential relaxed 144 more starts. DFT relaxed 4 of the proposed structures.", "known_errors": ["Against 9 binding energies of H, O and small molecules on Ru, Rh and Ir, derived from measurements, the mean absolute error was 0.33 eV (29% of the mean size) in rev-vdW-DF2, 0.49 (43%) in r²SCAN+rVV10, 0.33 (29%) in optB88-vdW and 0.29 (25%) in RPBE. In rev-vdW-DF2, all of them were too strong. RPBE's error is mostly that of NH₃ and two alkanes, which it binds too weakly or not at all. In rev-vdW-DF2, 7 differences between them of over 0.2 eV (0.61 on average) were 25% off, and 100% had the right sign. So rev-vdW-DF2 missed our pass mark (0.2 eV and 25%, with differences under 50% off and 85% right in sign). Trends between faces are barely tested. No measured case had a halogen, a precursor or a large ligand, or was on Mo or a compound.", "In all 26 whole reactions that were checked against tabulated enthalpies (of metal halides, carbonyls and RuO₄), all four methods put the way from the gaseous precursor to the film too far uphill, by a mean 1.6 to 1.9 eV a molecule (47% to 57% of the mean size). Their spread doesn't show this error, and how it's shared among the steps is unknown.", "A random 75 early fragments were searched again, about three times as hard and from another seed. In rev-vdW-DF2 that found a state over 0.1 eV lower (3% of a mean formation energy) in 6 of them, by at most 0.8 eV. The larger ones among them had had about 50 to 65 starts on PET-MAD, where later ones have 112."], "first_starts_that_became_something_else_on_PET-MAD": {"Al(N(CH3)2)(iPr-amd)* + N(CH3)2*": 2}, "adsorption_energy_eV": {"reaction": "Al(N(CH3)2)2(iPr-amd)(g) → Al(N(CH3)2)2(iPr-amd)*", "rev-vdW-DF2": -2.58, "r²SCAN+rVV10": -2.85, "optB88-vdW": -2.76, "RPBE": -0.36, "range": "2.49 eV, 116% of their mean size (0.27 eV without RPBE)", "signs": "agree"}, "formation_energy_eV": {"reaction": "Al(solid) + 12 CH4(g) + 4 NH3(g) → Al(N(CH3)2)2(iPr-amd)* + 15.5 H2(g)", "rev-vdW-DF2": 6.19, "r²SCAN+rVV10": 7.29, "optB88-vdW": 5.57, "RPBE": 11.36, "range": "5.79 eV, 76% of their mean size (1.72 eV without RPBE)", "signs": "agree"}, "desorption": {"about": "Whole, by detailed balance with an ideal gas, assuming that every collision sticks with no barrier, on 15 sites a nm². It may react sooner. The adsorbate's atoms vibrate harmonically on a rigid slab, with imaginary modes and those under 50 cm⁻¹ raised to that, which understates the entropy of what is loosely bound.", "°C": [200, 300, 400], "rev-vdW-DF2_zero_point_change_on_adsorbing_eV": 0.09, "free_energy_of_adsorption_at_10_Pa_eV": {"rev-vdW-DF2": [-0.74, -0.38, -0.02], "r²SCAN+rVV10": [-1.01, -0.65, -0.28], "optB88-vdW": [-0.92, -0.55, -0.19]}, "log10_rate_constant_per_s": {"rev-vdW-DF2": [-4.2, 0.3, 3.5], "r²SCAN+rVV10": [-7.1, -2.0, 1.5], "optB88-vdW": [-6.1, -1.2, 2.2], "range": [2.9, 2.3, 2.0]}, "unbound_at_this_structure_or_too_weakly_bound_for_a_rate_in": ["RPBE"]}, "in_rev-vdW-DF2": {"bonded": "Al to 2 Al and 1 Cu; N to 1 Al (×2)", "bonds_to_the_slab_Å": {"Al1–Cu(s)": [2.63], "Al1–Al(s)": [3.03, 3.04], "N33–Al(s)": [2.01], "N42–Al(s)": [2.01]}, "own_bonds_Å": {"Al1–C6": 2.44, "C2–C6": 1.5, "Al1–N7": 1.92, "C6–N7": 1.35, "N7–C8": 1.46, "C8–C10": 1.53, "C8–C14": 1.53, "Al1–N18": 2.09, "C6–N18": 1.33, "N18–C19": 1.47, "C19–C21": 1.54, "C19–C25": 1.54, "Al1–N33": 2.0, "C29–N33": 1.48, "N33–C34": 1.49, "Al1–N42": 2.0, "C38–N42": 1.48, "N42–C43": 1.49}, "bader_charge_e": -0.4, "bader_charges_e": {"Al1": 2.3, "C2": 0.02, "C6": 0.98, "N7": -1.36, "C8": 0.36, "C10": 0.01, "C14": 0.01, "N18": -1.28, "C19": 0.38, "C21": 0.02, "C25": 0.02, "C29": 0.3, "N33": -1.48, "C34": 0.27, "C38": 0.3, "N42": -1.48, "C43": 0.28}, "work_function_eV": {"clean": 4.1, "with_it": 2.73}, "d_band_centre_of_the_bonded_atoms_when_clean_eV": -3.42, "largest_move_of_a_slab_atom_Å": 0.26, "wavenumbers_cm-1": "38 45 55 70 77 83 91 94 95 115 125 151 169 171 178 181 193 210 216 217 222 224 233 238 247 247 255 262 267 272 286 294 302 357 361 388 413 427 434 438 471 475 505 512 580 583 683 771 804 853 874 875 892 896 917 918 920 989 1010 1011 1012 1065 1066 1068 1080 1083 1102 1112 1129 1131 1135 1136 1148 1194 1194 1214 1319 1324 1330 1338 1342 1345 1352 1365 1368 1373 1376 1395 1402 1402 1407 1411 1422 1425 1427 1429 1429 1431 1434 1436 1440 1444 1444 1447 1450 1454 1462 1476 1510 2879 2887 2888 2908 2911 2923 2928 2934 2948 2952 2955 2960 2967 2967 2971 2991 2993 2994 2997 2998 3000 3001 3009 3009 3014 3023 3026 3045 3083", "poses_and_their_eV_above_it_on_the_structures_mesh": [["Al to 2 Al and 1 Cu; N to 1 Al (×2)", 0.0], ["Al to 2 Al and 1 Cu; N to 1 Al (×2)", 0.07], ["N to 1 Al (×2)", 0.41]], "structure_Å": "Al1 0.00 0.00 2.44; C2 1.80 0.49 5.92; H3 1.14 0.69 6.77; H4 2.35 -0.44 6.13; H5 2.54 1.29 5.84; C6 1.03 0.32 4.63; N7 1.57 0.53 3.42; C8 2.92 0.99 3.09; H9 2.95 0.91 1.98; C10 4.05 0.10 3.62; H11 4.99 0.37 3.11; H12 3.84 -0.96 3.40; H13 4.21 0.21 4.70; C14 3.14 2.48 3.40; H15 3.14 2.69 4.48; H16 4.11 2.81 2.99; H17 2.35 3.09 2.94; N18 -0.23 -0.08 4.52; C19 -1.14 -0.41 5.62; H20 -2.05 -0.79 5.12; C21 -0.65 -1.56 6.53; H22 0.20 -1.27 7.16; H23 -0.36 -2.43 5.93; H24 -1.47 -1.87 7.20; C25 -1.59 0.80 6.45; H26 -2.37 0.49 7.16; H27 -2.00 1.59 5.81; H28 -0.77 1.24 7.04; C29 -2.76 1.00 2.66; H30 -2.77 0.82 3.75; H31 -3.10 0.09 2.14; H32 -3.49 1.79 2.43; N33 -1.41 1.40 2.21; C34 -1.02 2.62 2.96; H35 -1.75 3.42 2.78; H36 -0.96 2.41 4.04; H37 -0.04 2.98 2.61; C38 -1.52 -2.53 2.68; H39 -1.64 -2.41 3.77; H40 -1.59 -3.60 2.43; H41 -2.37 -2.03 2.17; N42 -0.23 -1.97 2.22; C43 0.85 -2.68 2.96; H44 0.79 -3.76 2.77; H45 0.76 -2.49 4.04; H46 1.83 -2.33 2.61; Cu(s) 0.88 0.29 -0.02; Al(s) 0.12 -2.09 0.24; Al(s) -1.18 1.71 0.24"}, "run_times": ["a search for a fragment's poses with the learned potential PET-MAD (184 atoms): 2,266 s on 16 vCPUs (AMD EPYC).", "relaxations with a learned potential, and not DFT (184 atoms): 44 s on one shared H100.", "rev-vdW-DF2 relaxation of a slab, 5 runs (138 to 184 atoms): 83 to 1,057 s each on 16 vCPUs (AMD EPYC, Intel Xeon).", "rev-vdW-DF2 single point on a slab, with a search for lower electronic states, 2 runs (138 atoms): 90 to 784 s each on 16 vCPUs (AMD EPYC).", "r²SCAN+rVV10 single point on a slab, with a search for lower electronic states, 2 runs (138 to 184 atoms): 339 to 561 s each on 16 vCPUs (AMD EPYC, Intel Xeon).", "optB88-vdW single point on a slab, with a search for lower electronic states, 2 runs (138 to 184 atoms): 139 to 152 s each on 16 vCPUs (AMD EPYC).", "RPBE single point on a slab, with a search for lower electronic states, 2 runs (138 to 184 atoms): 117 to 236 s each on 16 vCPUs (AMD EPYC, Intel Xeon).", "a run of the DFT code that needed more memory (184 atoms): 374 s on 16 vCPUs (AMD EPYC).", "rev-vdW-DF2 single point on a slab, with a search for lower electronic states (184 atoms): 435 s on 32 vCPUs (AMD EPYC).", "rev-vdW-DF2 force constants of an adsorbate by finite differences in the DFT code, 8 runs (184 atoms): 1,277 to 4,907 s each on 16 vCPUs (AMD EPYC, Intel Xeon)."]}